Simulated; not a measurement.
{"fragment": "Al(N(CH3)2)2Br", "formula": "AlC4H12N2Br", "face": "Al₃Ti(110)", "about": "Part of a network of reactions for the thermal atomic layer deposition of Al3Ti on itself. The slab was cut from the crystal at rev-vdW-DF2's lattice (a = 3.833, c = 8.610 Å), and is 8.1 Å thick, with its lowest 57% of atoms held and Al outermost. In rev-vdW-DF2 it had the lowest surface energy of 23 endings of 9 low-index faces that aren't polar, each in its smallest cell, at chemical potentials midway between those of the film's equilibria with its two neighbouring solids. In rev-vdW-DF2's tests of this slab with Cl, CO and an adatom, a finer k-mesh than the energies' moved an energy of adsorption by up to 0.03 eV (1.9%), a wider cell (where the site was the same) by 0.007 eV (0.5%), and more held layers by 0.07 eV (4.5%), where the percentages are of those energies' mean size.", "method": "Plane-wave PAW DFT. rev-vdW-DF2 made the structures and vibrations, from starts that learned potentials proposed, and r²SCAN+rVV10, optB88-vdW and RPBE are single points on those structures. optB88-vdW is close kin to rev-vdW-DF2, so their agreement shows little, and RPBE has no dispersion, so it binds large fragments too weakly. A star marks what is adsorbed. Each fragment is alone in its cell on a clean face, where a film that grows is crowded and rough. Energies are electronic, with no zero-point energy unless they say so. The slab is Al66Ti18, with its lowest 48 atoms held, in a cell of 1.40 nm² by 25 Å, with a dipole correction. Its k-mesh is 2×2 shifted for structures and 3×3 shifted for energies, which are extrapolated from a Gaussian smearing of 0.2 eV. Each energy had a search for lower electronic states. rev-vdW-DF2's also tested for a magnet, and the other methods have spin only where it found one. Free molecules and solids were relaxed in rev-vdW-DF2 too, in cells and meshes of their own, and each method has one cutoff for them and the slab. Atoms count as bonded within 1.22 times the sum of their covalent radii plus 0.1 Å, and hollows of different stacking aren't told apart. Wavenumbers are with the slab held still, so by the reduced mass the stretch of a bond to one of its atoms is too low, by up to about half where that atom is much the lighter.", "search": "The learned potential PET-MAD relaxed 112 starts, which were made by docking it at random sites. It then tried 96 changes to the lowest. Another learned potential relaxed 144 more starts. DFT relaxed 3 of the proposed structures.", "known_errors": ["Against 9 binding energies of H, O and small molecules on Ru, Rh and Ir, derived from measurements, the mean absolute error was 0.33 eV (29% of the mean size) in rev-vdW-DF2, 0.49 (43%) in r²SCAN+rVV10, 0.33 (29%) in optB88-vdW and 0.29 (25%) in RPBE. In rev-vdW-DF2, all of them were too strong. RPBE's error is mostly that of NH₃ and two alkanes, which it binds too weakly or not at all. In rev-vdW-DF2, 7 differences between them of over 0.2 eV (0.61 on average) were 25% off, and 100% had the right sign. So rev-vdW-DF2 missed our pass mark (0.2 eV and 25%, with differences under 50% off and 85% right in sign). Trends between faces are barely tested. No measured case had a halogen, a precursor or a large ligand, or was on Mo or a compound.", "In all 26 whole reactions that were checked against tabulated enthalpies (of metal halides, carbonyls and RuO₄), all four methods put the way from the gaseous precursor to the film too far uphill, by a mean 1.6 to 1.9 eV a molecule (47% to 57% of the mean size). Their spread doesn't show this error, and how it's shared among the steps is unknown.", "A random 75 early fragments were searched again, about three times as hard and from another seed. In rev-vdW-DF2 that found a state over 0.1 eV lower (3% of a mean formation energy) in 6 of them, by at most 0.8 eV. The larger ones among them had had about 50 to 65 starts on PET-MAD, where later ones have 112."], "first_starts_that_became_something_else_on_PET-MAD": {"Al(N(CH3)2)2* + Br*": 3}, "adsorption_energy_eV": {"reaction": "Al(N(CH3)2)2Br(g) → Al(N(CH3)2)2Br*", "rev-vdW-DF2": -2.87, "r²SCAN+rVV10": -3.03, "optB88-vdW": -2.88, "RPBE": -1.32, "range": "1.71 eV, 68% of their mean size (0.16 eV without RPBE)", "signs": "agree"}, "formation_energy_eV": {"reaction": "Al(solid) + HBr(g) + 4 CH4(g) + 2 NH3(g) → Al(N(CH3)2)2Br* + 5.5 H2(g)", "rev-vdW-DF2": -0.67, "r²SCAN+rVV10": -0.39, "optB88-vdW": -1.01, "RPBE": 1.88, "range": "2.89 eV, 293% of their mean size (0.62 eV without RPBE)", "signs": "differ, but only by RPBE's"}, "desorption": {"about": "Whole, by detailed balance with an ideal gas, assuming that every collision sticks with no barrier, on 15 sites a nm². It may react sooner. The adsorbate's atoms vibrate harmonically on a rigid slab, with imaginary modes and those under 50 cm⁻¹ raised to that, which understates the entropy of what is loosely bound.", "°C": [200, 300, 400], "rev-vdW-DF2_zero_point_change_on_adsorbing_eV": 0.05, "free_energy_of_adsorption_at_10_Pa_eV": {"rev-vdW-DF2": [-1.28, -0.96, -0.64], "r²SCAN+rVV10": [-1.45, -1.12, -0.81], "optB88-vdW": [-1.3, -0.98, -0.66], "RPBE": [0.27, 0.59, 0.91]}, "log10_rate_constant_per_s": {"rev-vdW-DF2": [-9.9, -4.7, -1.1], "r²SCAN+rVV10": [-11.6, -6.2, -2.4], "optB88-vdW": [-10.1, -4.9, -1.3], "RPBE": [6.6, 8.9, 10.5], "range": [18.2, 15.1, 12.9], "range_without_RPBE": [1.7, 1.5, 1.3]}}, "in_rev-vdW-DF2": {"bonded": "Al to 4 Al and 1 Ti; N to 1 Al (×2)", "bonds_to_the_slab_Å": {"Al1–Al(s)": [2.83, 2.83, 3.12, 3.12], "Al1–Ti(s)": [2.84], "N7–Al(s)": [2.02], "N16–Al(s)": [2.02]}, "own_bonds_Å": {"Al1–Br2": 2.39, "Al1–N7": 2.03, "C3–N7": 1.48, "N7–C8": 1.48, "Al1–N16": 2.03, "C12–N16": 1.48, "N16–C17": 1.48}, "bader_charge_e": -1.06, "bader_charges_e": {"Al1": 1.53, "Br2": -0.79, "C3": 0.29, "N7": -1.5, "C8": 0.3, "C12": 0.29, "N16": -1.5, "C17": 0.3}, "work_function_eV": {"clean": 4.3, "with_it": 3.98}, "d_band_centre_of_the_bonded_atoms_when_clean_eV": 1.23, "largest_move_of_a_slab_atom_Å": 0.17, "wavenumbers_cm-1": "42 45 66 75 125 132 172 178 187 196 219 229 251 264 271 287 317 344 354 382 433 465 489 493 873 878 1013 1016 1069 1073 1081 1086 1133 1136 1193 1196 1379 1385 1404 1410 1411 1416 1425 1428 1434 1444 1457 1460 2894 2896 2897 2901 2947 2953 2959 2960 2977 2977 2998 3013", "poses_and_their_eV_above_it_on_the_structures_mesh": [["Al to 4 Al and 1 Ti; N to 1 Al (×2)", 0.0], ["Al to 3 Al and 1 Ti; Br to 1 Al; N to 1 Al (×2)", 0.23], ["Al to 2 Al and 1 Ti; N to 1 Al (×2)", 0.33]], "structure_Å": "Al1 0.00 0.00 1.57; Br2 -1.89 -0.01 3.03; C3 0.12 2.69 2.80; H4 0.61 3.68 2.78; H5 -0.86 2.78 2.31; H6 -0.06 2.40 3.85; N7 0.98 1.69 2.12; C8 2.25 1.63 2.87; H9 2.98 1.00 2.35; H10 2.09 1.24 3.89; H11 2.68 2.65 2.96; C12 0.14 -2.69 2.81; H13 -0.84 -2.79 2.33; H14 0.64 -3.67 2.79; H15 -0.03 -2.39 3.86; N16 0.99 -1.68 2.11; C17 2.26 -1.61 2.86; H18 2.70 -2.62 2.95; H19 2.11 -1.22 3.88; H20 2.99 -0.98 2.33; Ti(s) -0.22 0.00 -1.26; Al(s) -1.60 -2.11 -0.08; Al(s) 1.19 2.15 0.16; Al(s) 1.19 -2.15 0.16; Al(s) -1.60 2.10 -0.09"}, "run_times": ["a search for a fragment's poses with the learned potential PET-MAD (104 atoms): 744 s on 16 vCPUs (AMD EPYC).", "relaxations with a learned potential, and not DFT (104 atoms): 28 s on one shared H100.", "rev-vdW-DF2 relaxation of a slab, 4 runs (84 to 104 atoms): 22 to 167 s each on 16 vCPUs (AMD EPYC, Intel Xeon).", "rev-vdW-DF2 single point on a slab, with a search for lower electronic states, 3 runs (84 to 104 atoms): 16 to 250 s each on 16 vCPUs (AMD EPYC).", "r²SCAN+rVV10 single point on a slab, with a search for lower electronic states, 2 runs (84 to 104 atoms): 87 to 97 s each on 16 vCPUs (AMD EPYC).", "optB88-vdW single point on a slab, with a search for lower electronic states, 2 runs (84 to 104 atoms): 23 to 38 s each on 16 vCPUs (AMD EPYC).", "RPBE single point on a slab, with a search for lower electronic states, 2 runs (84 to 104 atoms): 21 to 30 s each on 16 vCPUs (AMD EPYC).", "rev-vdW-DF2 force constants of an adsorbate by finite differences in the DFT code, 4 runs (104 atoms): 347 to 1,190 s each on 16 vCPUs (AMD EPYC, Intel Xeon)."]}